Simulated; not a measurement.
{"property": "capture of carriers at a defect's level", "host": "Hf₀.₅Zr₀.₅O₂ in hafnia's polar orthorhombic form, with Hf and Zr in alternate (001) planes", "formula": "HfZrO4", "space_group": "Pc", "defect": "a vacancy of O next to an interstitial H", "symbol": "v_O–H_i", "level": "(+3/+2)", "lies_on": "site 2 of O's 4 kinds (2 Hf and 1 Zr at a mean 2.11 Å in the crystal)", "series": ["Capture at the levels of v_O–H_i in Hf₀.₅Zr₀.₅O₂ in hafnia's polar orthorhombic form, with Hf and Zr in alternate (001) planes", "Capture at the (+3/+2) level of v_O in Hf₀.₅Zr₀.₅O₂ in hafnia's polar orthorhombic form, with Hf and Zr in alternate (001) planes, alone and with a neighbouring defect", "Capture at the (+3/+2) level of H_i in Hf₀.₅Zr₀.₅O₂ in hafnia's polar orthorhombic form, with Hf and Zr in alternate (001) planes, alone and with a neighbouring defect"], "method": "Every value is calculated by DFT, and not measured, in our plane-wave PAW DFT code. Each is under its method's name: the screened hybrid HSE06; DD-r²SCAN, which is r²SCAN with a share of 1/ε∞ = 0.205 of unscreened exact exchange; the middle-range hybrid HISS; or plain r²SCAN, whose gap is too narrow. The cell has 144 sites, on r²SCAN's lattice, with one mean-value k-point and smooth cutoffs centred on 510 eV (HSE06 and HISS) and 540 eV (DD-r²SCAN and r²SCAN). Each charge's start came from a search of many sites, shapes and spins in r²SCAN and HSE06, on an earlier build. HSE06 relaxed those starts. To find two states that a downhill path joins, one charge's structure is then given the other charge and relaxed. Each method relaxed both states at those spins, and followed each along the line through the minima, with closed shells kept unpolarised. Lower electronic states were searched for at both minima's structures, and not at the other points. The points take a looser SCF tolerance than the default, which moved a test's energy by under 0.2 meV. Where the carrier leaves its orbital on the defect, the difference of the two curves is extended as a straight line. Levels have Kumagai and Oba's correction (Phys. Rev. B 89, 195205), and count from that method's own band edges. The ions beyond the cell are added, as a second vibration that a point charge displaces, to the relaxation energies, Huang–Rhys factors, light, barriers and cross-sections. Cross-sections follow Alkauskas, Yan and Van de Walle (Phys. Rev. B 90, 075202), on each method's anharmonic curves. All take HSE06's electron–phonon coupling with the bands within 26 meV of the edge, uncorrected for the cell's charge, and a point charge's Sommerfeld factor at HSE06's harmonic mean mass. That analysis is by our own code. There is no spin–orbit coupling, dispersion term, vibrational entropy or narrowing of the gap by vibrations.", "lab_check": {"result": "This kind missed most of the marks that were set before it was compared with measurements. Only its levels passed. The figures are HSE06's, mostly for Si, Ge and GaN, and no gate oxide or silicon nitride was checked.", "levels": "Passed in HSE06 and DD-r²SCAN, and missed in the other two. 55 of 57 were found, and missed by 0.13 eV on average (10% of the gap), and by up to 0.67. DD-r²SCAN's missed by 0.13, HISS's by 0.18 and r²SCAN's by 0.28. Differences within a host missed by 0.14 eV, which is 90% of their mean size, though those over 0.2 eV had the right sign in 93% of pairs. The only three in oxides (Ga₂O₃ and ZnO) were all about 0.4 eV too shallow (34 to 71% of their depth). HSE06's gaps of GaN and AlN are 8% too narrow, and the other hybrids' 5 to 16% too wide. Oxides' gaps may be further off.", "relaxation_energies": "Missed. 20 were too large by 0.17 eV on average (53% of the measured mean), as an offset and not a factor, and the other hybrids' were larger still. In GaN about 0.07 eV of that comes from how the measured ones are defined. Changes within a host were good to 28%, and those over 0.1 eV had the right sign in 96% of pairs. Ten phonon energies were 37% too low, largely as they leave out the ions beyond the cell.", "light": "Missed. All 16 energies were too low, by 0.45 eV on average (17%; DD-r²SCAN's missed by 12% and HISS's by 11%) and by up to 1.3 in ZnO, though changes over 0.2 eV within a host all had the right sign. Ten widths in GaN were within 11% on average, but their order was unreliable.", "cross_sections": "Missed badly. 30 of 44 got a value. The 16 that release under three times their relaxation energy were off by a median factor of 10, and by up to 10⁵. The other 14 were off by a median factor of about 6,000, and by up to 10¹⁰ or more, nearly all too low, as were all 7 at attractive centres.", "barriers": "Missed. The cross-sections' own had a value for only 11, which missed by 0.02 eV on average, or as much as their size. Of the 16 classical barriers on the curves, 8 were under 0.1 eV, and the rest were 0.12 to 2.3 eV. So a high barrier or a small cross-section here doesn't show that the real capture is slow."}, "known_error": "A random sample, of 69 levels of 25 defects, was repeated in HSE06 in a cell about twice as large, at one k-point. In gaps over 2 eV the levels moved by 0.3% of the gap on average, the relaxation energies by 1.5% of their mean and the barriers by 5% of theirs. In narrower gaps those were 1.3%, 7% and 27%, the last mostly in a few cases. Cross-sections typically moved under twofold, but at worst by over 10⁵ (in Ge). By the later, fuller set of those repeats, about one in nine distances between the minima, and one in seven Huang–Rhys factors, moved by 10% or more. Searching 26 crossings in all coordinates changed their barriers by about 20% of their mean, and lowered 5 by over 0.1 eV. In a small cell, VASP's HSE06 repeated 172 sums of the two relaxation energies to 0.3% of their mean in the wider gaps, and to 0.5% in the narrower. In one more it ended in another electronic state, and was 55% higher. A barrier that rests on an extended curve is rough. Searching 61 defects again, with three times the random moves, found a lower state at 7 of their 183 stable charges (4%).", "definitions": "Q is the mass-weighted distance along the straight line from the higher charge's minimum (x = 0) to the lower's (x = 1). A charge's relaxation energy is its energy at the other's structure above its own minimum. Its phonon energy is from the cell's curvature along Q about that minimum, and its Huang–Rhys factor counts the phonons in its relaxation. A barrier on the curves is the least classical energy at which the two states meet, with the carrier at its band's edge. Tunnelling or a crossing off the line can make a real activation energy far lower, and a repulsive centre's field adds to it. Marcus's is (released − λ)²/4λ, for the mean relaxation energy λ, where the two are within twofold. A capture is inverted if it releases more than the final charge's relaxation energy. Light's energies are vertical ones, between the level and that band's edge. They're given where they lie in the gap and both charges keep the carrier on the defect, and don't show that it glows. A width is at half height, for a Gaussian. It takes one vibration along the line for all those in the cell, and so is narrower than they would give wherever soft and stiff ones both take part. A cross-section is for direct capture by many phonons alone, into one final structure, and is the coefficient over √(3kT/m), with the density-of-states mass. It leaves out capture through excited or hydrogen-like states, other vibrations, Auger capture and light, so a real one can be far larger. The carrier is taken to be in its band, though many oxides trap holes by themselves. A host's atom between the sites, with an empty site beside it, has sometimes just swung aside by about 1 Å, with its bonds whole. A small v is a vacancy.", "notes_with_values_in_HSE06_unless_they_name_another_method": ["In this host HSE06 traps a hole with no defect, about 0.35 eV from its band's edge. So a defect binds one only by as much as its level is deeper than that.", "Some of these results are doubtful; see the notes after them."], "band_gap_eV": {"HSE06": 5.62, "DD-r²SCAN": 6.33, "HISS": 6.49, "r²SCAN": 4.47}, "level_above_valence_band_eV": {"HSE06": 3.73, "DD-r²SCAN": 4.07, "HISS": 4.35, "r²SCAN": 2.92}, "distance_between_the_minima_u½Å": {"HSE06": 3.57, "DD-r²SCAN": 3.58, "HISS": 3.6, "r²SCAN": 3.53}, "longest_move_of_an_atom_Å": {"HSE06": 0.23, "DD-r²SCAN": 0.23, "HISS": 0.23, "r²SCAN": 0.23}, "part_of_each_relaxation_energy_from_ions_beyond_the_cell_eV": 0.29, "states": [{"charge": 3, "net_spin_μB": 0, "structure_in_HSE06": "One H lies between the sites, with 1 O at 0.97 Å. A 3-fold site of O is empty, 2.80 Å from the H.", "relaxation_energy_eV": {"HSE06": 1.19, "DD-r²SCAN": 1.23, "HISS": 1.29, "r²SCAN": 1.13}, "phonon_energy_meV": {"HSE06": 25, "DD-r²SCAN": 25, "HISS": 26, "r²SCAN": 24}, "Huang_Rhys_factor": {"HSE06": 40.0, "DD-r²SCAN": 41.0, "HISS": 43.0, "r²SCAN": 38.0}}, {"charge": 2, "net_spin_μB": 1, "structure_in_HSE06": "One H lies between the sites, with 1 O at 0.97 Å. A 3-fold site of O is empty, 2.92 Å from the H.", "relaxation_energy_eV": {"HSE06": 1.17, "DD-r²SCAN": 1.22, "HISS": 1.28, "r²SCAN": 1.07}, "phonon_energy_meV": {"HSE06": 25, "DD-r²SCAN": 26, "HISS": 26, "r²SCAN": 24}, "Huang_Rhys_factor": {"HSE06": 39.0, "DD-r²SCAN": 40.0, "HISS": 41.0, "r²SCAN": 36.0}}], "electron_capture": {"reaction": "v_O–H_i(+3) + e⁻ → v_O–H_i(+2)", "centre": "attractive", "energy_released_eV": {"HSE06": 1.89, "DD-r²SCAN": 2.26, "HISS": 2.14, "r²SCAN": 1.55}, "barrier_rests_on_an_extended_curve_in": "HSE06, DD-r²SCAN, HISS and r²SCAN", "barrier_on_the_curves_eV": {"r²SCAN": 0.07}, "Marcus's_barrier_eV": {"HSE06": 0.1, "DD-r²SCAN": 0.22, "HISS": 0.14, "r²SCAN": 0.05}, "emitted_light_eV": {"HSE06": 0.72, "DD-r²SCAN": 1.04, "HISS": 0.86, "r²SCAN": 0.48}, "its_width_at_0_K_eV": {"HSE06": 0.48, "DD-r²SCAN": 0.49, "HISS": 0.5}, "absorbed_light_that_frees_the_carrier_eV": {"HSE06": 3.08, "DD-r²SCAN": 3.49, "HISS": 3.43, "r²SCAN": 2.68}, "doubts_on_the_cross_section": "A value over 2.4e-14 cm² passes what s-wave scattering allows at 300 K, so it only shows that the capture is very fast.", "direct_multiphonon_cross_section_at_300_K_cm²": {"HSE06": 1.6e-14, "DD-r²SCAN": 7.3e-16, "HISS": 6.1e-15, "r²SCAN": 8.6e-14}, "its_range_among_the_hybrids_in_decades": 1.3, "in_HSE06": {"coupling_eV_per_u½Å": 0.021, "coupling_taken_at": "v_O–H_i(+2)", "Sommerfeld_factor_at_300_K": 28.0, "coefficient_at_300_K_cm³_per_s": 1.4e-07, "cross_section_cm²": {"150 K": 1.3e-14, "450 K": 2.2e-14}, "its_activation_energy_near_300_K_eV": 0.02}}, "hole_capture": {"reaction": "v_O–H_i(+2) + h⁺ → v_O–H_i(+3)", "centre": "repulsive", "energy_released_eV": {"HSE06": 3.73, "DD-r²SCAN": 4.07, "HISS": 4.35, "r²SCAN": 2.92}, "Marcus's_barrier_eV": {"HSE06": 1.38, "DD-r²SCAN": 1.65, "HISS": 1.83, "r²SCAN": 0.75}, "emitted_light_eV": {"HSE06": 2.54, "DD-r²SCAN": 2.84, "HISS": 3.06, "r²SCAN": 1.79}, "its_width_at_0_K_eV": {"HSE06": 0.5, "DD-r²SCAN": 0.5, "HISS": 0.52, "r²SCAN": 0.49}, "absorbed_light_that_frees_the_carrier_eV": {"HSE06": 4.9, "DD-r²SCAN": 5.29, "HISS": 5.63, "r²SCAN": 3.99}, "doubts_on_the_cross_section": "In HSE06 the capture releases over three times its relaxation energy, where one vibration gives far too little, and other routes usually take over.", "direct_multiphonon_cross_section_at_300_K_cm²": {"HSE06": "under 1e-24", "DD-r²SCAN": "under 1e-24", "HISS": "under 1e-24", "r²SCAN": "under 1e-24"}, "in_HSE06": {"coupling_eV_per_u½Å": 0.014, "coupling_taken_at": "v_O–H_i(+3)", "Sommerfeld_factor_at_300_K": 0.00048}}, "agreement_between_methods": {"the_level_lies": {"in the gap's upper half": "HSE06, DD-r²SCAN, HISS and r²SCAN"}, "the_lower_barrier_on_the_curves_is": {"the electron's": "HSE06, DD-r²SCAN, HISS and r²SCAN"}, "the_electron's_capture_is": {"inverted": "HSE06, DD-r²SCAN, HISS and r²SCAN"}, "the_hole's_capture_is": {"inverted": "HSE06, DD-r²SCAN, HISS and r²SCAN"}, "range_of_λ_among_the_hybrids_as_percent_of_its_mean": 8}, "atoms_in_HSE06": {"orbital_that_takes_the_carrier": "By Löwdin's projections at x = 0.5 and one k-point, which can make like atoms differ, it has 27% on Hf1 (mostly d), 25% on Zr1 (mostly d) and 16% on Hf2 (mostly d), and 3% on the half of the atoms that is furthest from the defect.", "bonds_and_near_distances_that_change_most_Å_from_+3_to_+2": ["Zr1–Hf1 4.143 → 3.919", "Hf2–Hf1 4.165 → 3.956", "Zr1–Hf2 3.878 → 3.681", "Hf2–O10 2.939 → 3.111", "O3–Zr3 2.317 → 2.196", "Zr1–O5 2.995 → 3.096", "O3–Hf4 2.491 → 2.395", "O9–Hf1 2.032 → 2.125", "Zr4–O5 2.232 → 2.169"], "shortest_distances_between_a_vacancy's_neighbours_Å": ["Zr–Hf 3.88 → 3.68 (3.43 in the perfect crystal)", "Zr–Hf 4.14 → 3.92 (3.72 in the perfect crystal)", "Hf–Hf 4.16 → 3.96 (3.77 in the perfect crystal)"], "columns": "atom | place at x = 0, in Å from the defect's middle | move to x = 1, in Å | moments at x = 0 and 1, in μB | Bader charges likewise", "nearest_atoms": ["H1 | -0.92 -0.31 -1.01 | -0.10 0.00 -0.07 | 0.00 0.00 | 0.58 0.58", "O1 | -0.28 0.27 -1.44 | -0.05 -0.01 0.00 | 0.00 0.01 | -1.32 -1.33", "O3 | 0.23 -1.67 0.44 | -0.01 -0.19 -0.01 | 0.00 0.03 | -1.41 -1.43", "Hf1 | 1.92 2.19 1.85 | -0.06 -0.11 -0.08 | 0.00 0.26 | 2.74 2.43", "Hf2 | -1.01 -0.76 1.84 | 0.10 0.03 -0.04 | 0.00 0.17 | 2.75 2.65", "O4 | -1.62 0.93 0.92 | -0.01 0.04 0.06 | 0.00 0.02 | -1.39 -1.40", "O5 | 3.25 0.86 0.92 | 0.18 0.06 0.03 | 0.00 0.03 | -1.40 -1.40", "O6 | -2.86 1.00 -1.55 | -0.02 0.00 0.03 | 0.00 0.00 | -1.37 -1.37", "Zr2 | -1.18 2.13 -0.80 | 0.00 0.00 0.02 | 0.00 0.02 | 2.74 2.74", "Hf3 | -0.82 -0.76 -3.46 | 0.00 0.00 -0.01 | 0.00 0.00 | 2.78 2.77", "O7 | 0.48 -2.07 -2.13 | -0.01 0.03 0.01 | 0.00 0.00 | -1.37 -1.38", "O8 | -0.14 0.41 3.30 | -0.11 -0.08 0.18 | 0.00 0.03 | -1.39 -1.39", "Zr3 | -1.14 -3.09 -0.77 | 0.00 0.01 -0.01 | 0.00 0.01 | 2.74 2.74", "Hf4 | 1.82 -3.06 1.75 | 0.00 0.00 -0.01 | 0.00 0.01 | 2.79 2.79", "Zr4 | 4.10 1.98 -0.81 | 0.01 0.00 -0.01 | 0.00 0.01 | 2.76 2.75", "O9 | 3.12 3.37 3.00 | -0.03 -0.03 -0.02 | 0.00 0.01 | -1.36 -1.37", "O10 | -2.83 0.90 3.45 | -0.06 0.06 0.06 | 0.00 0.00 | -1.38 -1.37"]}, "curves_in_HSE06": {"columns": "x | Q in u½Å | the cell's energy in eV above its own minimum, of v_O–H_i(+3) | of v_O–H_i(+2). Brackets mark a point that the curve leaves out, as one charge's electrons are changing their state there or before it, and a dash one that wasn't obtained.", "points": ["-1.63 | -5.82 | 2.606 | –", "-1.21 | -4.31 | 1.406 | –", "-0.80 | -2.84 | 0.605 | (2.049)", "-0.39 | -1.39 | 0.143 | (1.534)", "0.00 | 0.00 | 0.000 | 0.882", "0.25 | 0.89 | 0.058 | 0.512", "0.50 | 1.78 | 0.229 | 0.233", "0.75 | 2.67 | 0.514 | 0.059", "1.00 | 3.57 | 0.909 | 0.000", "1.39 | 4.94 | 1.734 | 0.146", "1.78 | 6.35 | 2.844 | 0.605", "2.18 | 7.78 | 4.243 | 1.403", "2.60 | 9.28 | 5.988 | 2.601"]}, "host_crystal": {"primitive_cell_Å": ["0.0000 5.0511 0.0000", "-0.0077 0.0000 5.0781", "5.2654 0.0000 -0.0080"], "supercell_matrix": [[-2, 1, -1], [1, -2, -1], [-1, -2, 1]], "nearest_image_Å": 12.5, "means_over_directions_in_r²SCAN": {"optical_permittivity": 4.88, "static_permittivity": 23.6, "mean_longitudinal_optical_phonon_meV": 83}, "masses_of_one_band_and_valley_in_HSE06": {"electron": {"density_of_states": 1.8, "harmonic_mean": 1.8}, "hole": {"density_of_states": 2.5, "harmonic_mean": 1.7}}}, "notes_on_the_results": {"notes_with_values_in_HSE06_unless_they_name_another_method": ["v_O–H_i(+2) is never the lowest charge (a negative U), by at least 1.28 eV: +3 and +1 are equal at 2.47 eV from the valence band's edge, though their lowest states and its own aren't all on one kind of site.", "In the search for starts this pair at +3 and +2 lay above its separated parts at every Fermi level, so there it isn't bound, and would last only while they can't move.", "When the lowest v_O–H_i(+3) was given an electron, it relaxed to a state 0.09 eV above the lowest v_O–H_i(+2), which lies on site 2 of O's 4 kinds (2 Hf and 1 Zr at a mean 2.11 Å in the crystal)."]}, "run_times": ["HSE06 relaxation and search for lower electronic states in our DFT code, 4 runs (144 atoms): 26 to 34 s each on one H100.", "HSE06 in our DFT code: both charges' relaxations, the points of both curves, and the searches for lower electronic states (144 atoms): 188 s on one H100.", "HSE06 relaxation of the perfect supercell, and band edges in the primitive cell, in our DFT code (144 atoms): 24 s on one H200.", "HSE06 electron–phonon couplings with the band edges in our DFT code (144 atoms): 141 s on one H100.", "DD-r²SCAN in our DFT code: both charges' relaxations, the points of both curves, and the searches for lower electronic states (144 atoms): 225 s on one H100.", "DD-r²SCAN relaxation of the perfect supercell, and band edges in the primitive cell, in our DFT code (144 atoms): 24 s on one H200.", "HISS in our DFT code: both charges' relaxations, the points of both curves, and the searches for lower electronic states (144 atoms): 250 s on one H100.", "HISS relaxation of the perfect supercell, and band edges in the primitive cell, in our DFT code (144 atoms): 34 s on one H200.", "r²SCAN in our DFT code: both charges' relaxations, the points of both curves, and the searches for lower electronic states (144 atoms): 936 s on 32 vCPUs (Intel Xeon 6975P-C).", "r²SCAN relaxation of the perfect supercell, and band edges in the primitive cell, in our DFT code (144 atoms): 17 s on 32 vCPUs (AMD EPYC)."]}